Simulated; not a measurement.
{"formula": "BaSr2In2", "space_group": "P4/mbm", "property": "electric field gradients and quadrupole couplings", "method": {"name": "r²SCAN", "program": "dft", "known_error": "In our tests on 74 crystals, 83 quadrupole couplings of various elements lay typically 10% from the measured ones, and within 25% four times in five, though small ones can be far off."}, "notes": ["The gradients are for atoms at rest. Vzz is the tensor's principal value of largest size. A coupling is the size of eQVzz/h, for the isotope's tabulated quadrupole moment Q (Stone, IAEA, INDC(NDS)-0833, 2021).", "Spin–orbit coupling is left out, which can move the gradients at and beside In. In our tests it moved some heavy elements' by next to nothing, and Bi's in Bi₂Se₃ by over half."], "caution": "Some of these results are doubtful; see the notes after them.", "values": {"sites": {"Ba": {"Vzz_1e21_V_per_m2": 10.1, "asymmetry": 0.0, "isotope": "137Ba", "quadrupole_coupling_size_MHz": 57.7, "highest_NQR_line_MHz": 28.8}, "Sr": {"Vzz_1e21_V_per_m2": 5.21, "asymmetry": 0.25, "isotope": "87Sr", "quadrupole_coupling_size_MHz": 38.4, "highest_NQR_line_MHz": 6.37}, "In": {"Vzz_1e21_V_per_m2": 9.74, "asymmetry": 0.77, "Vzz_axis": "along c", "isotope": "115In", "quadrupole_coupling_size_MHz": 182, "highest_NQR_line_MHz": 28.8}}}, "structure": {"cell": {"a": 9.239, "c": 4.693}, "sites": [["Ba", "2a", 0, 0, 0], ["Sr", "4h", 0.1717, 0.6717, 0.5], ["In", "4g", 0.3834, 0.8834, 0]], "relaxed_in": "r²SCAN", "starting_structure": "a calculated one from the Alexandria database"}, "ground_state": {"method": "r²SCAN", "program": "dft", "energy_above_hull_meV_per_atom": 63, "magnetic_order": "none"}, "notes_on_the_results": {"notes": ["By Löwdin's projections, In's p orbital along the axis of Vzz holds 0.75 electrons, and the two across it 0.81 each on average. These counts move charge from anions to cations, so they compare only between sites with like neighbours, and to about 0.03 electron. In our tests an imbalance of under 0.2 electron followed the gradient poorly.", "At Ba and Sr, a coarser mesh of k-points may change the gradient by up to a quarter, or by 0.04 × 10²¹ V/m² where it is small."]}, "run_times": {"this_property": ["r²SCAN single point with electric field gradients, 2 runs (10 atoms): 10 s (450 k-points) and 18 s (1,000 k-points) on 16 vCPUs (AMD EPYC).", "r²SCAN single point (10 atoms, 216 k-points): 30 s on 4 vCPUs (AMD EPYC).", "Together these used 9.5 vCPU-minutes."]}}